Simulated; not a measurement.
{"formula": "Na6Si3OS8", "space_group": "P2_1/c", "property": "the gap in a hybrid made for molecules, with unscreened exchange at long range", "method": {"name": "a long-range corrected hybrid, starting from the crystal as relaxed in r²SCAN", "program": "dft", "settings": {"hybrid": "LC-wPBE"}, "run_in": "LC-ωPBE", "as_run": ["The DFT code calculated the crystal as relaxed in r²SCAN, with no atom moved, in LC-ωPBE, which has no exact exchange at short range and 100% at long range, on PBE."], "in_general": "CAM-B3LYP (Yanai et al., 2004) and LC-ωPBE (Vydrov and Scuseria, 2006) lack a crystal's screening. Spin–orbit coupling and zero-point motion are left out. Allowing for those, in our tests CAM-B3LYP's gaps were 1 to 3 eV too wide in semiconductors and main-group oxides, and LC-ωPBE's 4 to 5, reaching 5 and 7 with partly filled d shells. CAM-B3LYP was within about 1 eV in alkali halides and alkaline-earth fluorides. The DFT code gives the levels and the moments. Our own scripts find the band edges, taking levels between the k-mesh's points from a like hybrid of shorter range."}, "notes": ["The DFT code calculated the crystal as relaxed in r²SCAN, with no atom moved, in LC-ωPBE, which has no exact exchange at short range and 100% at long range, on PBE."], "values": {"band_gap_by_LC-ωPBE_in_eV": 9.76}, "structure": {"cell": {"a": 6.798, "b": 14.33, "c": 17.489, "beta": 112.23}, "sites": [["Na", "4e", 0.0105, 0.0744, 0.0888], ["Na", "4e", 0.0712, 0.6521, 0.8626], ["Na", "4e", 0.1024, 0.1861, 0.3256], ["Na", "4e", 0.2739, 0.0622, 0.5277], ["Na", "4e", 0.3485, 0.5011, 0.2919], ["Na", "4e", 0.4592, 0.1726, 0.9869], ["Si", "4e", 0.1911, 0.6462, 0.6509], ["Si", "4e", 0.3043, 0.643, 0.1246], ["Si", "4e", 0.4884, 0.2321, 0.1754], ["O", "4e", 0.1874, 0.7417, 0.1295], ["S", "4e", 0.0869, 0.5381, 0.1229], ["S", "4e", 0.1026, 0.1164, 0.843], ["S", "4e", 0.2092, 0.2464, 0.072], ["S", "4e", 0.2464, 0.6757, 0.3417], ["S", "4e", 0.2863, 0.5622, 0.574], ["S", "4e", 0.4116, 0.141, 0.2603], ["S", "4e", 0.4179, 0.6357, 0.0301], ["S", "4e", 0.4365, 0.6289, 0.775]], "relaxed_in": "r²SCAN", "starting_structure": "a measured one from the Crystallography Open Database"}, "notes_on_the_results": {"notes": ["Band gap (LC-ωPBE): 9.76 eV, indirect, from the zone-boundary point k = (0.5, 0, 0) to Γ. The least direct gap is 9.85 eV, at Γ. r²SCAN's own gap is 4.09 eV, and its least direct gap is 4.17 eV. Here k is in the reciprocal axes of the conventional cell."]}, "run_times": {"this_calculation": ["LC-ωPBE single point (72 atoms, 4 k-points): 3.9 min on 32 vCPUs (AMD EPYC).", "The DFT code, double-range-separated hybrid single point with band energies (72 atoms, 4 k-points, bands at 7 k-points): 43 min on 32 vCPUs (AMD EPYC).", "Together these used 25 vCPU-hours."]}}